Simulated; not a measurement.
{"series": "Ions by the loss of OH from Rh(OH)X, in the gas", "what_changes": "the ligand X", "about": "These values are gathered from the members' own records, and the series may have further members that aren't given here. A pair of members is compared in the methods that have both. The methods disagree on it if two put it in opposite orders, each by more than any stated margin, and it's otherwise too close to tell if one is within that margin. Signs are counted likewise. A percentage is null where the mean size is within the margin. Agreement between methods doesn't show that they're right.", "quantities": [{"quantity": "the threshold at 0 K of dissociative attachment, with the electron on what is lost, in eV", "methods_and_checks": ["A threshold is the least energy that an electron has to bring for the parts at rest, with no barrier or resonance calculated, and a negative one means that the step gives out energy. Single points in PySCF, in a triple-zeta basis with diffuse functions (quadruple zeta for CCSD(T)), on ωB97X-D3(BJ) structures, with a shared spin–orbit shift and, unless the value is vertical, zero-point energy. A member may never have been made. Each ion has the lowest form that any start reached. Other isomers weren't searched for, and may lie lower. Thresholds of attachment aren't checked against measurements."], "members": [{"member": "e⁻ + RhF(OH) → RhF + OH⁻ (X = F)", "note": "In r²SCAN-D4, RhF slid away from the electronic state that it started in.", "ωB97M-V": 1.59, "PBE0-D3(BJ)": 1.85, "r²SCAN-D4": 1.95, "B2GP-PLYP-D3(BJ)": 1.66, "CCSD(T)": 1.72}, {"member": "e⁻ + RhCl(OH) → RhCl + OH⁻ (X = Cl)", "ωB97M-V": 1.21, "PBE0-D3(BJ)": 1.4, "r²SCAN-D4": 1.59, "B2GP-PLYP-D3(BJ)": 1.21, "CCSD(T)": 1.3}, {"member": "e⁻ + Rh(OH)2 → Rh(OH) + OH⁻ (X = OH, hydroxo)", "ωB97M-V": 1.52, "PBE0-D3(BJ)": 1.73, "r²SCAN-D4": 1.81, "B2GP-PLYP-D3(BJ)": 1.56, "CCSD(T)": 1.61}], "agreement": {"margin": 0.05, "all methods": {"on_each_member's_sign": {"agree": 3, "disagree": 0}, "on_each_pair's_order": {"agree": 3, "disagree": 0}}, "PBE0-D3(BJ) against ωB97M-V": {"on_each_member's_sign": {"agree": 3, "disagree": 0}, "on_each_pair's_order": {"agree": 3, "disagree": 0}, "mean_difference": 0.22, "mean_absolute_difference_as_percent_of_the_mean_size": 15.3, "mean_absolute_difference_in_changes_between_members_as_percent_of_their_mean_size": 18.4}, "r²SCAN-D4 against ωB97M-V": {"on_each_member's_sign": {"agree": 3, "disagree": 0}, "on_each_pair's_order": {"agree": 3, "disagree": 0}, "mean_difference": 0.343, "mean_absolute_difference_as_percent_of_the_mean_size": 23.8, "mean_absolute_difference_in_changes_between_members_as_percent_of_their_mean_size": 23.7}, "B2GP-PLYP-D3(BJ) against ωB97M-V": {"on_each_member's_sign": {"agree": 3, "disagree": 0}, "on_each_pair's_order": {"agree": 3, "disagree": 0}, "mean_difference": 0.0367, "mean_absolute_difference_as_percent_of_the_mean_size": 2.5, "mean_absolute_difference_in_changes_between_members_as_percent_of_their_mean_size": 18.4}, "CCSD(T) against ωB97M-V": {"on_each_member's_sign": {"agree": 3, "disagree": 0}, "on_each_pair's_order": {"agree": 3, "disagree": 0}, "mean_difference": 0.103, "mean_absolute_difference_as_percent_of_the_mean_size": 7.2, "mean_absolute_difference_in_changes_between_members_as_percent_of_their_mean_size": 10.5}}}, {"quantity": "the threshold at 0 K of dissociative ionisation, in eV", "methods_and_checks": ["A threshold is the least energy that an electron has to bring for the parts at rest, with no barrier or resonance calculated, and a negative one means that the step gives out energy. Single points in PySCF, in a triple-zeta basis with diffuse functions (quadruple zeta for CCSD(T)), on ωB97X-D3(BJ) structures, with a shared spin–orbit shift and, unless the value is vertical, zero-point energy. A member may never have been made. Each ion has the lowest form that any start reached. Other isomers weren't searched for, and may lie lower. The check that follows covers only the members that are marked as within it. On 16 measured thresholds of dissociative ionisation (of halomethanes, three hydrides and three carbonyls), ωB97M-V is off by a mean of 0.25 eV (2.1%), which passes the limit of 3% that was set beforehand, as do its trends."], "members": [{"member": "e⁻ + RhF(OH) → RhF⁺ + OH + 2 e⁻ (X = F)", "ωB97M-V": 12.46, "PBE0-D3(BJ)": 12.49, "r²SCAN-D4": 12.57, "B2GP-PLYP-D3(BJ)": 12.56, "CCSD(T)": 12.61}, {"member": "e⁻ + RhCl(OH) → RhCl⁺ + OH + 2 e⁻ (X = Cl)", "ωB97M-V": 11.93, "PBE0-D3(BJ)": 11.89, "r²SCAN-D4": 11.98, "B2GP-PLYP-D3(BJ)": 11.99, "CCSD(T)": 12.03}, {"member": "e⁻ + Rh(OH)2 → Rh(OH)⁺ + OH + 2 e⁻ (X = OH, hydroxo)", "note": "The doublet of Rh(OH)⁺ lies too close to its quartet to be sure of its spin.", "ωB97M-V": 11.64, "PBE0-D3(BJ)": 11.59, "r²SCAN-D4": 11.65, "B2GP-PLYP-D3(BJ)": 11.69, "CCSD(T)": 11.76}], "agreement": {"margin": 0.05, "all methods": {"on_each_member's_sign": {"agree": 3, "disagree": 0}, "on_each_pair's_order": {"agree": 3, "disagree": 0}}, "PBE0-D3(BJ) against ωB97M-V": {"on_each_member's_sign": {"agree": 3, "disagree": 0}, "on_each_pair's_order": {"agree": 3, "disagree": 0}, "mean_difference": -0.02, "mean_absolute_difference_as_percent_of_the_mean_size": 0.3, "mean_absolute_difference_in_changes_between_members_as_percent_of_their_mean_size": 9.8}, "r²SCAN-D4 against ωB97M-V": {"on_each_member's_sign": {"agree": 3, "disagree": 0}, "on_each_pair's_order": {"agree": 3, "disagree": 0}, "mean_difference": 0.0567, "mean_absolute_difference_as_percent_of_the_mean_size": 0.5, "mean_absolute_difference_in_changes_between_members_as_percent_of_their_mean_size": 12.2}, "B2GP-PLYP-D3(BJ) against ωB97M-V": {"on_each_member's_sign": {"agree": 3, "disagree": 0}, "on_each_pair's_order": {"agree": 3, "disagree": 0}, "mean_difference": 0.07, "mean_absolute_difference_as_percent_of_the_mean_size": 0.6, "mean_absolute_difference_in_changes_between_members_as_percent_of_their_mean_size": 6.1}, "CCSD(T) against ωB97M-V": {"on_each_member's_sign": {"agree": 3, "disagree": 0}, "on_each_pair's_order": {"agree": 3, "disagree": 0}, "mean_difference": 0.123, "mean_absolute_difference_as_percent_of_the_mean_size": 1.0, "mean_absolute_difference_in_changes_between_members_as_percent_of_their_mean_size": 6.1}}}, {"quantity": "the threshold at 0 K of dissociative attachment, with the electron on what remains, in eV", "methods_and_checks": ["A threshold is the least energy that an electron has to bring for the parts at rest, with no barrier or resonance calculated, and a negative one means that the step gives out energy. Single points in PySCF, in a triple-zeta basis with diffuse functions (quadruple zeta for CCSD(T)), on ωB97X-D3(BJ) structures, with a shared spin–orbit shift and, unless the value is vertical, zero-point energy. A member may never have been made. Each ion has the lowest form that any start reached. Other isomers weren't searched for, and may lie lower. Thresholds of attachment aren't checked against measurements."], "members": [{"member": "e⁻ + RhF(OH) → RhF⁻ + OH (X = F)", "note": "The methods disagree on the spin of RhF⁻: the doublet is lower in ωB97M-V, by up to 0.05 eV. The relaxed RhF⁻ is taken as the quartet in every method. In r²SCAN-D4, RhF⁻ slid away from the electronic state that it started in.", "ωB97M-V": 2.21, "PBE0-D3(BJ)": 2.14, "r²SCAN-D4": 2.14, "B2GP-PLYP-D3(BJ)": 2.13, "CCSD(T)": 2.15}, {"member": "e⁻ + RhCl(OH) → RhCl⁻ + OH (X = Cl)", "note": "In ωB97M-V, RhCl⁻ is a mixture of spins (⟨S²⟩ is 1.00, against 0.75 for a pure doublet), and no energy is corrected for that.", "ωB97M-V": 1.4, "PBE0-D3(BJ)": 1.48, "r²SCAN-D4": 1.56, "B2GP-PLYP-D3(BJ)": 1.53, "CCSD(T)": 1.5}, {"member": "e⁻ + Rh(OH)2 → Rh(OH)⁻ + OH (X = OH, hydroxo)", "note": "The methods disagree on the spin of Rh(OH)⁻: the quartet is lower in B2GP-PLYP-D3(BJ), by up to 0.02 eV. The relaxed Rh(OH)⁻ is taken as the doublet in every method. In ωB97M-V, Rh(OH)⁻ is a mixture of spins (⟨S²⟩ is 1.22, against 0.75 for a pure doublet), and no energy is corrected for that.", "ωB97M-V": 2.29, "PBE0-D3(BJ)": 2.31, "r²SCAN-D4": 2.3, "B2GP-PLYP-D3(BJ)": 2.34, "CCSD(T)": 2.27}], "agreement": {"margin": 0.05, "all methods": {"on_each_member's_sign": {"agree": 3, "disagree": 0}, "on_each_pair's_order": {"agree": 3, "disagree": 0}}, "PBE0-D3(BJ) against ωB97M-V": {"on_each_member's_sign": {"agree": 3, "disagree": 0}, "on_each_pair's_order": {"agree": 3, "disagree": 0}, "mean_difference": 0.01, "mean_absolute_difference_as_percent_of_the_mean_size": 2.9, "mean_absolute_difference_in_changes_between_members_as_percent_of_their_mean_size": 16.9}, "r²SCAN-D4 against ωB97M-V": {"on_each_member's_sign": {"agree": 3, "disagree": 0}, "on_each_pair's_order": {"agree": 3, "disagree": 0}, "mean_difference": 0.0333, "mean_absolute_difference_as_percent_of_the_mean_size": 4.1, "mean_absolute_difference_in_changes_between_members_as_percent_of_their_mean_size": 25.8}, "B2GP-PLYP-D3(BJ) against ωB97M-V": {"on_each_member's_sign": {"agree": 3, "disagree": 0}, "on_each_pair's_order": {"agree": 3, "disagree": 0}, "mean_difference": 0.0333, "mean_absolute_difference_as_percent_of_the_mean_size": 4.4, "mean_absolute_difference_in_changes_between_members_as_percent_of_their_mean_size": 23.6}, "CCSD(T) against ωB97M-V": {"on_each_member's_sign": {"agree": 3, "disagree": 0}, "on_each_pair's_order": {"agree": 3, "disagree": 0}, "mean_difference": 0.00667, "mean_absolute_difference_as_percent_of_the_mean_size": 3.1, "mean_absolute_difference_in_changes_between_members_as_percent_of_their_mean_size": 18.0}}}]}